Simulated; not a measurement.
{"formula": "Sr2AgSi3", "space_group": "Fmmm", "property": "optical response and colour of a metal", "method": {"name": "r²SCAN", "program": "dft", "known_error": "In our tests on 21 metals, its reflectance near 633 nm missed the measured one by 4 percentage points in the median, but by 19 to 28 in copper, TiN and AuAl₂, and in an earlier test by 38 in VN."}, "notes": ["The spectrum is that of independent particles, without local fields or spin–orbit coupling. The free electrons' damping isn't calculated, but taken as 0.1 eV. The transitions between bands are smeared by 0.1 eV, and their lifetimes, which would smooth peaks and dips, are left out.", "A reflectance is a flat surface's at normal incidence, and the colour is that of its mirror reflection in daylight. They and ε are means over polarisations. The film is free-standing and has that mean ε, and the sunlight is AM1.5G. The sphere is far smaller than the wavelength, and a value for a range is a mean over photon energy.", "The lowest plasmon is taken as the first energy at which ε₁ rises through zero with an ε₂ under 2, or under 5 if that zero is sharp. The strongest peak of energy loss can lie far higher. Over 8 eV ε₁ often grazes zero, so the plasmon can be many eV wide, and another zero could have counted. Its energy hasn't been tested against measurement."], "values": {"unscreened_plasma_energy_of_free_electrons_eV": 1.55, "least_unscreened_plasma_energy_over_polarisations_eV": 1.23, "polarisation_of_plasmon_and_onset": "along a", "lowest_plasmon_eV": 12.73, "interband_onset_eV": null, "reflectance_percent": {"450 nm": 45, "550 nm": 39, "633 nm": 36, "650 nm": 36}, "permittivity_at_633_nm": {"ε1": 11, "ε2": 11}, "interband_ε2": {"0.5 eV": 8.6, "0.75 eV": 13, "1 eV": 20, "1.25 eV": 11, "1.5 eV": 8.5, "2 eV": 11, "3 eV": 13, "5 eV": 7.2}, "colour_CIELAB": {"L*": 69, "a*": -2, "b*": -6, "C*": 7}, "sunlight_absorbed_by_an_opaque_piece_percent": 60, "daylight_through_a_10_nm_film_percent": 31, "width_of_hyperbolic_range_eV": 0.0, "absorption_of_a_small_sphere_in_water_um2_per_um3": {"400 to 700 nm": 10, "700 to 1350 nm": 6.0}, "mean_interband_ε2_from_800_to_2500_nm": 13}, "structure": {"cell": {"a": 8.458, "b": 9.287, "c": 14.616}, "sites": [["Sr", "8f", 0.25, 0.25, 0.25], ["Sr", "8h", 0, 0.2478, 0], ["Ag", "8i", 0, 0, 0.3336], ["Si", "8i", 0, 0, 0.1613], ["Si", "16n", 0.2431, 0, 0.0807]], "relaxed_in": "r²SCAN", "starting_structure": "a calculated one, made by putting other elements into a structure from the Materials Project or the Crystallography Open Database and relaxing it with the learned potential PET-OMat"}, "ground_state": {"method": "r²SCAN", "program": "dft", "energy_above_hull_meV_per_atom": 0, "magnetic_order": "none"}, "notes_on_the_results": {"notes": ["The free electrons' plasma energy is 1.55 eV (1.9 along a, 1.2 along b and 1.4 along c). The plasmon is given for light polarised along a, where the crystal conducts best. That polarisation's ε₁ first rises through zero at 0.40 eV, but with an ε₂ of 11 that is too damped to count as a plasmon. The lowest zero that is sharp, or has little loss, is the plasmon at 12.73 eV.", "Up to 8 eV, the mean ε₂ of the transitions between bands has local peaks of 22 at 1.0 eV, 16 at 2.6 eV and 15 at 3.5 eV. For light polarised along a, the ε₂ of the transitions between bands is already over 1 at 0.3 eV, the lowest energy that is looked at, so no onset is given. A clear window, in which it stays under 1 just above the plasmon, is looked for only where the plasmon lies under 5 eV.", "At 633 nm, by axis, ε is 15 + 14i along a, 4.3 + 3.7i along b and 14 + 14i along c. Depending on the polarisation, it reflects 44% along a, 20% along b and 43% along c, a contrast of 24 points.", "Between 0.5 and 5 eV, a small sphere of it in water absorbs with its most prominent peak at 1.86 eV, where its cross-section for each volume is 7.6 μm² per μm³ and ε is 3.7 + 4.8i for the polarisation that absorbs most. By 5 eV that cross-section has risen further, to 72. The sphere's plasmon needs ε₁ near −3.5 and a small ε₂.", "From 3.51 eV to 5.13 eV, ε₁ is negative for one polarisation and positive for another, and that is the widest of several such stretches. But to count as hyperbolic it has to be larger in size than ε₂ in both, and no such range is 0.05 eV wide. Within that stretch it comes nearest at 4.24 eV, where ε is −2.8 + 9.9i along a, 3.7 + 8.1i along b and −5.1 + 10i along c."]}, "run_times": {"this_property": ["r²SCAN single point with independent-particle optics (12 atoms, 200 k-points, 100 empty bands, k·p interpolation between the k-points): 37 min on 4 vCPUs (AMD EPYC)."]}}